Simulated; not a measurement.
{"material": "amorphous SiO₂/largely crystalline HfO₂ with an oxide layer of 50% Dy and 50% La, at 3.6×10¹⁴ cations/cm²", "family": "thinner and thicker dipole layers between amorphous silica and largely crystalline hafnia", "design": {"dopant": "La", "codopant": "Dy", "share": 50, "cations": 4}, "added_cations_1e14_per_cm2": {"Dy": 1.81, "La": 1.81}, "method": "Learned potentials made this structure. NEP89 quenched the two films, and PET-MAD relaxed them, and then, with every mass set to 25 u, melted the middle of the stack at 5000 K, held it at 3200 K for 4.5 ps, cooled it to 1400 K in 9 ps and then to 100 K, and relaxed it. r²SCAN in our DFT code at 500 eV (PAW, Γ point, dipole correction) then relaxed it for up to 12 steps, towards 0.12 eV/Å. Atoms tagged 0 stayed where the potentials put them, and those tagged 2 moved as one body. The undoped stacks' and crystalline oxides' values were calculated beforehand in our DFT code, with the same PAW files. A threshold shift is the vacuum step of a blank, which is the same stack with a layer of HfO₂, less this stack's. The learned potential is poor for open 4f shells, so it melted Y in place of Dy, and only the DFT relaxation tells the two apart. There Dy is trivalent, with its 4f electrons held in the core, so their levels are left out of the gap. The blank's layer has as many cations as this one. What HSE06 adds to the blank is taken from a blank with eight. No cell was tested for whether bonds still join the silica to the hafnia.", "check_against_measurements": "At this dose the method failed its check. With La, Al and Y, mean shifts from the blank were 0.165 V off, where predicting no shift gives 0.166, though the three came out in the measured order. From the stack with no layer, which wasn't the check's zero, they were 0.05 V off. The measured values were interpolated or scaled from other doses, and the other elements and quantities are unchecked at this one. Measured with Dy alone, in other stacks: about −0.25 V from a 1 nm cap, of which an unknown share reached the interface (Van Elshocht et al., Journal of Vacuum Science and Technology B 27, 209, 2009). Measured with La alone, in other stacks: −55 mV for each 10¹⁴/cm² (Suarez-Segovia et al., IEEE Electron Device Letters), and −0.35 V from a cap of unknown dose (Sato et al., VLSI Symposium 2008).", "limits": "There is no silicon channel, gate metal or fixed charge, and the layer was put at the interface by hand. The potentials have no explicit long-range electrostatics. PET-MAD's energies favour large dipoles more than r²SCAN's do, so it probably exaggerates differences between layers. The slab's free faces can set its gap. The melt's height is fixed by an assumed volume for each oxide, which the added thickness mostly repeats.", "note": "This is one small glass. Its step scatters from glass to glass by 0.6 to 1.2 V, depending on the layer, so only the mean of many is a prediction. A state's shares are as our DFT code divides it among the atoms, and another division would give other shares.", "caution": "Some of these results are doubtful; see the notes after them.", "zero_of_the_shifts": "The blank only adds HfO₂ to HfO₂, which should shift nothing, yet its vacuum step lies 0.21 ± 0.05 V from that of the stack with no layer, for an unknown cause. So the zero of these shifts is unsure by about that much, and those from the blank were mostly more negative than the measured ones.", "threshold_shift_of_all_cells_V": {"mean": -0.312, "standard_error": 0.072, "cells": 128, "mean_from_the_stack_with_no_layer": -0.099}, "r2SCAN": {"vacuum_step_hafnia_less_silica_eV": 0.562, "slab_gap_eV": 2.949, "highest_filled_state_shares": {"O": 0.95, "Si": 0.0, "Hf": 0.05, "Dy": 0.0, "La": 0.0}, "lowest_empty_state_shares": {"O": 0.57, "Si": 0.43, "Hf": 0.0, "Dy": 0.0, "La": 0.0}, "threshold_shift_V": -1.254, "largest_force_left_eV_per_angstrom": 0.963, "dopants": {"Dy": {"effective_coordination_number": 4.66, "oxygen_bond_angstrom": 2.246, "share_of_its_oxygens_on_Si": 0.4, "share_of_its_oxygens_on_Hf": 0.8}, "La": {"effective_coordination_number": 4.5, "oxygen_bond_angstrom": 2.361, "share_of_its_oxygens_on_Si": 0.2, "share_of_its_oxygens_on_Hf": 0.9}}, "Si_O_Si_bridges": 41, "oxygens_on_one_Si": 13, "O_O_bonds": 0}, "structure_from_the_learned_potentials": {"cell_angstrom": [10.5, 10.5, 28.0], "elements": "O Si O O Si O O O O O O O Si Si O O Si Si O O Si O O O O O O Si Si O Si Si O Si Si Si O Si O O O Si Si O O O O O Si Si O O Si Si O O O O O O Si O O O O Si O O O O Si O O O O Hf O O Hf O O O O O O O Hf O O O O O O Hf O O O O Hf O O O Hf Hf O O Hf Hf O O O O O O O O Hf O Hf O Hf Hf O Hf O Hf O Hf O Hf Hf O Hf O O Hf O Hf Hf O O Hf O Hf O O Dy O La O O Dy La O", "tags": "1110101000100111000001001001111110110001010111110001001000010100101100101222221122111122212121221122121111222111111212221222212121112121222112111111111111", "positions_angstrom": [[1.8, 4.832, 11.661], [1.612, 8.153, 11.829], [7.75, 0.572, 9.809], [10.174, 3.996, 5.254], [8.149, 5.524, 15.329], [6.128, 1.006, 5.732], [4.507, 4.223, 10.546], [4.032, 7.667, 8.355], [0.287, 7.834, 7.57], [8.171, 8.088, 7.919], [7.62, 6.889, 14.62], [9.475, 1.37, 5.645], [5.433, 10.312, 6.626], [3.442, 3.851, 9.476], [9.721, 8.439, 9.896], [8.131, 1.541, 12.162], [9.619, 8.668, 8.319], [2.504, 10.096, 6.888], [2.319, 4.42, 5.632], [2.261, 8.677, 6.085], [0.765, 8.012, 6.025], [6.697, 6.85, 9.914], [1.303, 0.606, 6.515], [10.314, 9.224, 5.414], [8.447, 6.66, 11.65], [5.412, 8.695, 6.308], [7.575, 3.194, 5.556], [2.272, 5.525, 13.113], [4.413, 10.265, 11.945], [3.721, 4.981, 13.697], [6.989, 6.051, 11.308], [7.565, 0.26, 11.431], [10.323, 4.175, 9.859], [4.936, 7.294, 7.051], [5.819, 3.338, 11.225], [0.976, 3.645, 10.884], [6.409, 2.52, 7.858], [6.594, 1.3, 8.919], [6.242, 6.45, 7.498], [2.152, 3.049, 9.83], [8.523, 5.543, 8.478], [9.216, 8.064, 11.396], [10.264, 0.127, 6.299], [6.017, 0.052, 11.909], [8.341, 9.357, 11.874], [1.544, 9.751, 12.018], [7.027, 4.421, 11.029], [4.173, 9.102, 13.018], [9.132, 2.937, 5.962], [0.816, 5.0, 5.886], [6.099, 10.469, 8.109], [2.232, 7.855, 10.331], [6.217, 2.586, 6.233], [9.75, 4.507, 8.351], [2.422, 7.146, 12.863], [9.269, 3.171, 7.566], [0.504, 5.069, 7.484], [4.152, 6.164, 6.174], [0.719, 6.55, 5.322], [4.134, 9.647, 10.44], [3.755, 4.588, 6.405], [1.156, 5.194, 14.188], [2.544, 9.824, 8.48], [3.454, 4.271, 7.969], [0.088, 7.71, 12.148], [7.463, 6.754, 8.491], [5.764, 2.095, 10.148], [3.48, 1.048, 12.537], [3.888, 0.28, 6.485], [4.923, 3.544, 5.906], [3.278, 8.718, 9.42], [9.679, 10.195, 7.762], [8.895, 5.911, 16.7], [2.812, 2.425, 20.726], [0.087, 2.417, 20.921], [4.217, 7.666, 21.216], [2.845, 0.668, 22.677], [8.096, 0.668, 22.678], [1.215, 0.921, 13.045], [6.638, 4.755, 15.343], [0.08, 5.913, 20.925], [8.09, 4.167, 22.692], [9.978, 0.923, 14.111], [6.897, 0.575, 15.294], [1.201, 10.466, 17.679], [5.62, 2.989, 12.778], [9.463, 4.164, 21.217], [2.84, 4.165, 22.687], [0.406, 0.662, 22.736], [1.33, 4.472, 16.972], [2.804, 5.911, 20.729], [1.736, 2.355, 14.642], [8.054, 5.911, 20.731], [8.239, 5.766, 18.592], [8.063, 2.427, 20.731], [0.087, 9.411, 20.917], [6.204, 9.237, 17.19], [4.387, 5.838, 16.396], [1.554, 2.416, 22.309], [8.093, 7.664, 22.682], [3.246, 8.604, 16.755], [5.652, 7.671, 22.746], [5.406, 6.109, 14.37], [0.195, 0.487, 15.971], [5.916, 6.308, 12.462], [9.518, 4.221, 19.112], [4.216, 4.168, 21.216], [6.805, 2.419, 22.313], [5.333, 9.416, 20.924], [4.208, 0.495, 15.367], [9.502, 0.636, 19.103], [9.807, 2.255, 16.616], [9.117, 7.59, 19.049], [4.128, 4.387, 18.966], [4.971, 2.731, 16.36], [0.402, 7.665, 22.741], [5.382, 4.374, 17.483], [5.656, 0.668, 22.739], [9.468, 7.662, 21.213], [5.649, 4.167, 22.745], [10.054, 9.268, 18.5], [4.222, 0.669, 21.212], [2.841, 7.664, 22.684], [6.8, 5.916, 22.316], [5.338, 2.42, 20.924], [8.636, 2.408, 18.484], [5.33, 5.919, 20.93], [5.036, 7.61, 17.323], [2.811, 9.415, 20.728], [0.487, 3.817, 15.433], [3.466, 9.319, 14.852], [7.247, 3.951, 18.113], [1.553, 9.412, 22.309], [3.962, 7.726, 19.031], [8.063, 9.415, 20.729], [2.746, 9.445, 18.564], [0.399, 4.163, 22.743], [9.473, 0.664, 21.211], [6.803, 9.416, 22.311], [4.19, 0.37, 18.62], [1.615, 10.095, 14.743], [1.549, 5.911, 22.313], [6.37, 6.322, 18.047], [5.512, 0.771, 17.073], [0.621, 2.432, 11.844], [1.181, 8.09, 18.717], [7.448, 9.038, 15.44], [9.095, 4.372, 14.662], [2.126, 5.818, 18.509], [5.228, 7.951, 15.131], [9.423, 9.536, 16.548], [3.996, 2.506, 14.317], [7.82, 2.301, 14.179], [7.048, 1.399, 18.023]]}, "structure_after_r2SCAN": {"cell_angstrom": [10.5, 10.5, 28.0], "elements": "O Si O O Si O O O O O O O Si Si O O Si Si O O Si O O O O O O Si Si O Si Si O Si Si Si O Si O O O Si Si O O O O O Si Si O O Si Si O O O O O O Si O O O O Si O O O O Si O O O O Hf O O Hf O O O O O O O Hf O O O O O O Hf O O O O Hf O O O Hf Hf O O Hf Hf O O O O O O O O Hf O Hf O Hf Hf O Hf O Hf O Hf O Hf Hf O Hf O O Hf O Hf Hf O O Hf O Hf O O Dy O La O O Dy La O", "tags": "1110101000100111000001001001111110110001010111110001001000010100101100101222221122111122212121221122121111222111111212221222212121112121222112111111111111", "positions_angstrom": [[1.8, 4.917, 11.639], [1.727, 8.166, 11.796], [7.795, 0.568, 9.74], [10.174, 3.996, 5.254], [8.671, 5.415, 14.965], [6.128, 1.006, 5.732], [4.572, 4.243, 10.528], [4.032, 7.667, 8.355], [0.287, 7.834, 7.57], [8.171, 8.088, 7.919], [8.371, 6.934, 14.542], [9.475, 1.37, 5.645], [5.433, 10.312, 6.626], [3.471, 3.88, 9.487], [9.819, 8.466, 9.879], [8.381, 1.461, 12.045], [9.619, 8.668, 8.319], [2.504, 10.096, 6.888], [2.319, 4.42, 5.632], [2.261, 8.677, 6.085], [0.765, 8.012, 6.025], [6.737, 6.864, 9.92], [1.303, 0.606, 6.515], [10.314, 9.224, 5.414], [8.672, 6.546, 11.452], [5.412, 8.695, 6.308], [7.575, 3.194, 5.556], [2.386, 5.562, 13.071], [4.559, 10.269, 11.799], [3.847, 4.952, 13.533], [7.182, 5.968, 11.209], [7.697, 0.217, 11.366], [10.325, 4.183, 9.855], [4.936, 7.294, 7.051], [5.894, 3.354, 11.166], [0.985, 3.694, 10.9], [6.409, 2.52, 7.858], [6.594, 1.3, 8.919], [6.242, 6.45, 7.498], [2.171, 3.109, 9.857], [8.523, 5.543, 8.478], [9.338, 8.02, 11.361], [10.264, 0.127, 6.299], [6.152, 0.075, 11.821], [8.394, 9.264, 11.845], [1.664, 9.773, 11.798], [7.143, 4.36, 10.847], [4.322, 9.022, 12.76], [9.132, 2.937, 5.962], [0.816, 5.0, 5.886], [6.099, 10.469, 8.109], [2.345, 7.808, 10.315], [6.217, 2.586, 6.233], [9.75, 4.507, 8.351], [2.533, 7.187, 12.854], [9.269, 3.171, 7.566], [0.504, 5.069, 7.484], [4.152, 6.164, 6.174], [0.719, 6.55, 5.322], [4.267, 9.702, 10.284], [3.755, 4.588, 6.405], [1.399, 5.255, 14.26], [2.544, 9.824, 8.48], [3.454, 4.271, 7.969], [0.198, 7.758, 12.164], [7.463, 6.754, 8.491], [5.769, 2.081, 10.134], [3.647, 1.034, 12.404], [3.888, 0.28, 6.485], [4.923, 3.544, 5.906], [3.321, 8.732, 9.401], [9.679, 10.195, 7.762], [9.597, 5.286, 16.345], [3.541, 2.249, 20.416], [0.816, 2.241, 20.611], [4.945, 7.49, 20.906], [3.574, 0.492, 22.367], [8.825, 0.493, 22.368], [1.338, 0.867, 12.915], [7.131, 4.729, 15.085], [0.809, 5.737, 20.615], [8.819, 3.992, 22.382], [10.187, 0.536, 14.028], [7.223, 0.414, 14.876], [1.844, 10.355, 17.451], [5.768, 3.038, 12.73], [10.192, 3.988, 20.907], [3.569, 3.989, 22.377], [1.135, 0.486, 22.426], [1.858, 4.27, 16.876], [3.533, 5.735, 20.419], [1.85, 2.178, 14.631], [8.783, 5.735, 20.421], [8.901, 5.579, 18.308], [8.792, 2.251, 20.421], [0.816, 9.236, 20.608], [6.882, 9.101, 16.729], [4.833, 5.642, 16.294], [2.283, 2.24, 21.999], [8.822, 7.488, 22.372], [3.811, 8.39, 16.532], [6.381, 7.495, 22.436], [5.561, 5.83, 14.251], [0.786, 0.527, 15.833], [6.216, 6.194, 12.435], [10.166, 4.042, 18.797], [4.945, 3.992, 20.906], [7.534, 2.243, 22.003], [6.062, 9.24, 20.615], [4.548, 0.36, 15.173], [10.114, 0.496, 18.792], [10.184, 2.21, 16.384], [9.793, 7.39, 18.686], [4.822, 4.169, 18.701], [5.557, 2.616, 15.991], [1.131, 7.489, 22.431], [6.037, 4.183, 17.226], [6.385, 0.492, 22.429], [10.197, 7.486, 20.904], [6.378, 3.992, 22.435], [10.711, 9.11, 18.248], [4.951, 0.494, 20.903], [3.57, 7.488, 22.374], [7.529, 5.741, 22.007], [6.066, 2.244, 20.614], [9.162, 2.254, 18.296], [6.059, 5.743, 20.62], [5.733, 7.501, 16.979], [3.54, 9.239, 20.418], [0.708, 3.87, 15.497], [3.821, 9.158, 14.659], [7.762, 3.826, 18.152], [2.282, 9.236, 21.999], [4.735, 7.605, 18.731], [8.792, 9.239, 20.419], [3.399, 9.303, 18.303], [1.128, 3.987, 22.433], [10.202, 0.488, 20.901], [7.532, 9.24, 22.001], [4.871, 0.19, 18.318], [2.021, 10.01, 14.511], [2.278, 5.736, 22.003], [7.12, 6.18, 17.511], [6.078, 0.574, 16.685], [0.686, 2.477, 11.867], [1.854, 7.942, 18.451], [8.312, 9.083, 15.041], [9.446, 4.254, 14.128], [2.962, 5.726, 18.152], [5.539, 7.701, 14.798], [10.044, 9.466, 16.357], [4.158, 2.342, 14.238], [8.097, 2.29, 14.052], [7.634, 1.352, 17.491]]}, "notes_on_the_results": {"known_limit": "Where our DFT code holds a lanthanide's 4f shell in the core, it uses pslibrary's PAW files with an added f projector. That projector was set by agreement with VASP, so a repeat in VASP isn't wholly independent. "}, "run_times": ["melt and quench of 2 cells with the learned potential PET-MAD, 64 runs (154 atoms): 1,974 to 5,751 s each on 4 vCPUs (AMD EPYC, Intel Xeon).", "r²SCAN relaxation in our DFT code, 128 runs (154 atoms): 101 to 719 s each on 16 vCPUs (AMD EPYC, Intel Xeon).", "HSE06 single point in our DFT code, 4 runs (154 atoms): 476 to 935 s each on 16 vCPUs (AMD EPYC, Intel Xeon)."]}